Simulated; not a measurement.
{"formula": "CsEr6CI12", "space_group": "R-3", "property": "band gap", "method": {"name": "HSE06, without phonons or spin–orbit coupling, but for the values that name the coupling", "program": "our DFT code", "known_error": "We have no test on such magnets, and in our tests on 44 magnetic insulators of 3d metals HSE06 missed the measured gap by 0.7 eV on average."}, "notes": ["Whether the gap is direct is judged in the zone of the magnetic cell, which is twice as large as the crystal's primitive cell and folds its bands.", "Real 4f levels can lie within the gap, and absorb light below it.", "That is with the moments along c, and is only an estimate, since a magnet's band edges may be other states in the two methods.", "The remaining notes are on the crystal's structure and ground state.", "Er is calculated as trivalent, with its 4f electrons held in the core, so their moment and levels are left out. Its PAW file is pslibrary's, regenerated with an added f projector that was set by agreement with VASP.", "The ground state's values with spin–orbit coupling are our DFT code's without it, plus the changes that VASP finds in r²SCAN, since our DFT code can't add it with our PAW files that hold 4f electrons in the core.", "r²SCAN+rVV10 can choose the wrong magnetic order, or give one to a crystal that really has none."], "values": {"band_gap_eV": 0.92, "gap_type": "indirect, but nearly direct", "least_direct_gap_eV": 0.94, "band_gap_with_spin_orbit_eV": 0.91, "sizes_of_the_largest_moments_within_atomic_spheres_μB": {"C": 0.17, "Er": 0.14}}, "structure": {"cell": {"a": 10.992, "c": 20.319}, "sites": [["Cs", "3a", 0, 0, 0], ["Er", "18f", 0.041, 0.2014, 0.43], ["C", "3b", 0, 0, 0.5], ["I", "18f", 0.0471, 0.241, 0.6707], ["I", "18f", 0.049, 0.2362, 0.1647]], "relaxed_in": "r²SCAN+rVV10", "starting_structure": "a measured one from the Crystallography Open Database"}, "ground_state": {"method": "r²SCAN+rVV10", "program": "our DFT code", "energy_above_hull_meV_per_atom": 3, "band_gap_eV": 0.64, "band_gap_with_spin_orbit_eV": 0.63, "magnetic_order_without_4f_moments": "antiferromagnetic"}, "notes_on_the_results": {"notes": ["The gap with spin–orbit coupling is HSE06's, less the 0.01 eV that the coupling takes from the gap in VASP's r²SCAN on this structure."]}, "run_times": {"this_property": ["Our DFT code, HSE06 single point with band energies (40 atoms, 4 k-points, bands at 3 k-points, spin-polarised): 18 min on 32 vCPUs (AMD EPYC)."]}}